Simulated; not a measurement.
{"formula": "Ca3HfSi2O9", "space_group": "P2_1/c", "property": "band gap under pressure", "method": {"name": "r²SCAN, from cells of slightly less and more volume with the shape and atoms relaxed, at 0 K", "program": "dft", "known_error": "In our tests of r²SCAN on nine mostly stiff crystals without moments, the gap's dE/d ln V was on average 1.0 eV from the measured one and its dE/dP 7 meV per GPa, though a soft crystal's error per GPa can be many times that."}, "notes": ["The slopes leave out spin–orbit coupling, which can change them.", "The remaining notes are on the crystal's structure and ground state.", "The gap in r²SCAN is typically 20 to 30% too narrow, by our tests."], "values": {"gap_slope_with_pressure_meV_per_GPa": 35.5, "gap_slope_with_log_volume_eV": -4.08, "least_direct_gap_slope_with_log_volume_eV": -4.43, "hydrostatic_bulk_modulus_GPa": 115}, "structure": {"cell": {"a": 7.362, "b": 10.143, "c": 10.417, "beta": 91.27}, "sites": [["Ca", "4e", 0.1184, 0.1695, 0.0868], ["Ca", "4e", 0.3641, 0.0789, 0.3885], ["Ca", "4e", 0.3728, 0.6954, 0.4007], ["Hf", "4e", 0.1216, 0.562, 0.1156], ["Si", "4e", 0.1681, 0.6233, 0.6828], ["Si", "4e", 0.4011, 0.1366, 0.8077], ["O", "4e", 0.0853, 0.0035, 0.2549], ["O", "4e", 0.0929, 0.112, 0.5113], ["O", "4e", 0.1054, 0.7346, 0.2393], ["O", "4e", 0.1441, 0.6131, 0.5302], ["O", "4e", 0.3034, 0.0016, 0.7619], ["O", "4e", 0.3402, 0.6088, 0.0161], ["O", "4e", 0.3558, 0.2328, 0.2235], ["O", "4e", 0.3794, 0.1691, 0.9574], ["O", "4e", 0.384, 0.607, 0.728]], "relaxed_in": "r²SCAN", "starting_structure": "a calculated one from the Materials Project"}, "ground_state": {"method": "r²SCAN", "program": "dft", "energy_above_hull_meV_per_atom": 0, "band_gap_eV": 5.38, "band_gap_with_spin_orbit_eV": 5.38, "magnetic_order": "none"}, "notes_on_the_results": {"notes": ["With 2% less and more volume (steps of 0.02 in ln V), and the shape and atoms relaxed, the pressure changes by +2.41 and −2.19 GPa, which is a bulk modulus of 115 GPa. Each 1% of volume changes a by 0.29%, b by 0.38% and c by 0.33%, and the angles too.", "The r²SCAN gap changes by +80 meV when squeezed and by −83 meV when stretched, so dE/d ln V is −4.08 eV and dE/dP is 35.5 meV per GPa.", "The least direct gap changes by +87 meV when squeezed and by −90 meV when stretched, so its dE/d ln V is −4.43 eV and its dE/dP is 38.6 meV per GPa."]}, "run_times": {"this_property": ["r²SCAN relaxation in a fixed cell, 9 runs (60 atoms, 54 k-points): from 55 s (4 steps) to 91 s (5 steps) on 16 vCPUs (AMD EPYC), summing to 11 min.", "r²SCAN single point with band energies, 3 runs (60 atoms, bands at 23 k-points): from 27 s (12 k-points) to 30 s (16 k-points) on 16 vCPUs (AMD EPYC), summing to 85 s.", "Together these used 3.2 vCPU-hours."]}}